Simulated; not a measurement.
{"formula": "BaSm2Ti4O12", "space_group": "Pm", "property": "relaxed structure and ground state", "method": {"name": "RPBE", "program": "Our DFT code and perhaps", "in_general": "The crystal is relaxed with density functional theory in our DFT code, a plane-wave PAW code, using RPBE, a GGA functional, with spin. DFT starts from a learned potential's guess (PET-MAD or PET-OMat) where that lies near the starting structure, and from the starting structure too where the guess goes far. A few collinear magnetic orders are tried wherever a moment survives, and the relaxation keeps the starting symmetry unless such an order lowers it. All this is at 0 K, for perfectly ordered crystals, without zero-point energy, spin–orbit coupling, a Hubbard U or long-range dispersion forces.", "caveats": ["Sm's empty 4f level may really lie below the conduction band, and narrow the gap.", "Holding 4f in the core can leave false steps in formation energy against La and Lu, which keep it in the valence. We haven't measured them in RPBE. A frozen 4f shell overstates the lanthanides' contraction. In our r²SCAN tests against measured cells, insulators' volumes were typically 2% too large with Pr or Nd and 1 to 2% too small with Dy to Tm, against 0.5% too large with Y, La or Lu.", "The real crystal is orthorhombic, with some Ba and some vacancies on the Sm sites at random. This is an ordered model of it.", "Our PAW files hold the 4f electrons of Sm in the core, as those of a trivalent ion, so its 4f moments and levels are left out unless a method treats that shell by name."]}, "notes": ["Sm is calculated as trivalent, with its 4f electrons held in the core, so their moment and levels are left out. Its PAW file is pslibrary's, regenerated by Quantum ESPRESSO 7.5's atomic code with an added f projector that was set by agreement with VASP.", "Holding 4f in the core can leave false steps in formation energy against La and Lu, which keep it in the valence. We haven't measured them in RPBE. A frozen 4f shell overstates the lanthanides' contraction. In our r²SCAN tests against measured cells, insulators' volumes were typically 2% too large with Pr or Nd and 1 to 2% too small with Dy to Tm, against 0.5% too large with Y, La or Lu. Sm's empty 4f level may really lie below the conduction band, and narrow the gap."], "caution": "Some of these results are doubtful; see the notes after them.", "structure": {"cell": {"a": 12.429, "b": 7.708, "c": 23.349, "beta": 91.1}, "sites": [["Ba", "1a", -0.0083, 0, 0.0001], ["Ba", "1a", 0.0916, 0, 0.2723], ["Ba", "1a", 0.3123, 0, 0.6338], ["Ba", "1a", 0.6037, 0, 0.1498], ["Ba", "1a", 0.8159, 0, 0.7616], ["Ba", "1b", 0.1009, 0.5, 0.2618], ["Ba", "1b", 0.3228, 0.5, 0.6221], ["Ba", "1b", 0.5918, 0.5, 0.1325], ["Ba", "1b", 0.8154, 0.5, 0.7495], ["Sm", "1a", 0.1251, 0, 0.8157], ["Sm", "1a", 0.2081, 0, 0.4546], ["Sm", "1a", 0.2747, 0, 0.0768], ["Sm", "1a", 0.3843, 0, 0.8945], ["Sm", "1a", 0.5273, 0, 0.4017], ["Sm", "1a", 0.6193, 0, 0.5709], ["Sm", "1a", 0.6757, 0, 0.9618], ["Sm", "1a", 0.7779, 0, 0.3169], ["Sm", "1a", 0.9071, 0, 0.5027], ["Sm", "1b", 0.0281, 0.5, 0.997], ["Sm", "1b", 0.1314, 0.5, 0.821], ["Sm", "1b", 0.2103, 0.5, 0.4377], ["Sm", "1b", 0.278, 0.5, 0.081], ["Sm", "1b", 0.4323, 0.5, 0.8903], ["Sm", "1b", 0.6241, 0.5, 0.5798], ["Sm", "1b", 0.7265, 0.5, 0.9416], ["Sm", "1b", 0.7845, 0.5, 0.3259], ["Sm", "1b", 0.9002, 0.5, 0.4901], ["Ti", "2c", -0.0028, 0.2481, 0.3873], ["Ti", "2c", 0.0593, 0.2514, 0.7022], ["Ti", "2c", 0.067, 0.2518, 0.1212], ["Ti", "2c", 0.1135, 0.2573, 0.5506], ["Ti", "2c", 0.2122, 0.2538, 0.9464], ["Ti", "2c", 0.3067, 0.2469, 0.3443], ["Ti", "2c", 0.3359, 0.2486, 0.7772], ["Ti", "2c", 0.3456, 0.2464, 0.1932], ["Ti", "2c", 0.4191, 0.2592, 0.5014], ["Ti", "2c", 0.491, 0.252, 0.0116], ["Ti", "2c", 0.5603, 0.2429, 0.6899], ["Ti", "2c", 0.5707, 0.2555, 0.2843], ["Ti", "2c", 0.6171, 0.2503, 0.8434], ["Ti", "2c", 0.7031, 0.2583, 0.4488], ["Ti", "2c", 0.795, 0.2498, 0.0547], ["Ti", "2c", 0.832, 0.2542, 0.6127], ["Ti", "2c", 0.8433, 0.2567, 0.2088], ["Ti", "2c", 0.9192, 0.2523, 0.8829], ["O", "1a", 0.0288, 0, 0.4072], ["O", "1a", 0.0431, 0, 0.7272], ["O", "1a", 0.0881, 0, 0.1006], ["O", "1a", 0.0817, 0, 0.5365], ["O", "1a", 0.2291, 0, 0.9685], ["O", "1a", 0.2639, 0, 0.3477], ["O", "1a", 0.3101, 0, 0.7781], ["O", "1a", 0.3712, 0, 0.174], ["O", "1a", 0.4257, 0, 0.4913], ["O", "1a", 0.4895, 0, 0.9817], ["O", "1a", 0.5243, 0, 0.668], ["O", "1a", 0.6, 0, 0.2772], ["O", "1a", 0.6265, 0, 0.859], ["O", "1a", 0.6825, 0, 0.4706], ["O", "1a", 0.8026, 0, 0.0639], ["O", "1a", 0.8108, 0, 0.5896], ["O", "1a", 0.8441, 0, 0.2202], ["O", "1a", 0.9103, 0, 0.8779], ["O", "1b", 0.0363, 0.5, 0.7159], ["O", "1b", 0.098, 0.5, 0.1184], ["O", "1b", 0.1362, 0.5, 0.5601], ["O", "1b", 0.1927, 0.5, 0.924], ["O", "1b", 0.3024, 0.5, 0.3462], ["O", "1b", 0.3192, 0.5, 0.8046], ["O", "1b", 0.3589, 0.5, 0.1712], ["O", "1b", 0.3688, 0.5, 0.5022], ["O", "1b", 0.503, 0.5, 0.0145], ["O", "1b", 0.5554, 0.5, 0.674], ["O", "1b", 0.5915, 0.5, 0.3013], ["O", "1b", 0.5919, 0.5, 0.8347], ["O", "1b", 0.7324, 0.5, 0.4293], ["O", "1b", 0.7656, 0.5, 0.0428], ["O", "1b", 0.802, 0.5, 0.6229], ["O", "1b", 0.8795, 0.5, 0.233], ["O", "1b", 0.906, 0.5, 0.9133], ["O", "1b", 0.954, 0.5, 0.3908], ["O", "2c", 0.0055, 0.2356, 0.1901], ["O", "2c", 0.0445, 0.2472, 0.9313], ["O", "2c", 0.0754, 0.2994, 0.471], ["O", "2c", 0.1342, 0.2302, 0.6387], ["O", "2c", 0.1321, 0.2896, 0.3562], ["O", "2c", 0.1722, 0.3026, 0.0249], ["O", "2c", 0.1773, 0.2662, 0.758], ["O", "2c", 0.2272, 0.238, 0.1383], ["O", "2c", 0.2315, 0.1934, 0.8673], ["O", "2c", 0.2571, 0.2034, 0.5388], ["O", "2c", 0.2681, 0.2481, 0.2567], ["O", "2c", 0.3135, 0.2396, 0.4263], ["O", "2c", 0.3664, 0.2808, 0.9539], ["O", "2c", 0.3985, 0.2689, 0.7082], ["O", "2c", 0.4104, 0.231, 0.0747], ["O", "2c", 0.4489, 0.227, 0.8329], ["O", "2c", 0.4521, 0.2074, 0.3326], ["O", "2c", 0.4798, 0.2637, 0.5747], ["O", "2c", 0.5056, 0.2677, 0.2123], ["O", "2c", 0.5435, 0.2771, 0.4609], ["O", "2c", 0.5876, 0.2873, 0.9242], ["O", "2c", 0.6368, 0.2249, 0.7555], ["O", "2c", 0.6309, 0.2079, 0.0443], ["O", "2c", 0.6691, 0.1978, 0.3697], ["O", "2c", 0.6727, 0.2267, 0.6365], ["O", "2c", 0.7299, 0.2702, 0.2619], ["O", "2c", 0.7328, 0.3024, 0.5296], ["O", "2c", 0.7669, 0.2873, 0.853], ["O", "2c", 0.766, 0.2763, 0.1436], ["O", "2c", 0.8099, 0.2222, 0.9742], ["O", "2c", 0.8597, 0.2198, 0.4394], ["O", "2c", 0.8984, 0.2305, 0.6841], ["O", "2c", 0.9221, 0.2137, 0.32], ["O", "2c", 0.9448, 0.2763, 0.5626], ["O", "2c", 0.9516, 0.2861, 0.0664], ["O", "2c", 0.9835, 0.2847, 0.8155]], "relaxed_in": "RPBE", "starting_structure": "a guess, made by putting Sm into the structure of BaNd2Ti4O12 from the Crystallography Open Database", "before_relaxation": {"space_group": "Pm", "cell": {"a": 12.166, "b": 7.673, "c": 22.281, "beta": 90}, "sites": [["Ba", "1a", 0, 0, 0], ["Ba", "1a", 0.108, 0, 0.2588], ["Ba", "1a", 0.291, 0, 0.6445], ["Ba", "1a", 0.615, 0, 0.1445], ["Ba", "1a", 0.798, 0, 0.7588], ["Ba", "1b", 0.115, 0.5, 0.2521], ["Ba", "1b", 0.298, 0.5, 0.6378], ["Ba", "1b", 0.608, 0.5, 0.1378], ["Ba", "1b", 0.791, 0.5, 0.7521], ["Sm", "1a", 0.11, 0, 0.8262], ["Sm", "1a", 0.201, 0, 0.4522], ["Sm", "1a", 0.297, 0, 0.0684], ["Sm", "1a", 0.402, 0, 0.901], ["Sm", "1a", 0.504, 0, 0.401], ["Sm", "1a", 0.609, 0, 0.5684], ["Sm", "1a", 0.705, 0, 0.9522], ["Sm", "1a", 0.796, 0, 0.3262], ["Sm", "1a", 0.906, 0, 0.5], ["Sm", "1b", 0.004, 0.5, 0.9956], ["Sm", "1b", 0.109, 0.5, 0.8282], ["Sm", "1b", 0.205, 0.5, 0.4444], ["Sm", "1b", 0.296, 0.5, 0.0704], ["Sm", "1b", 0.406, 0.5, 0.8966], ["Sm", "1b", 0.61, 0.5, 0.5704], ["Sm", "1b", 0.701, 0.5, 0.9444], ["Sm", "1b", 0.797, 0.5, 0.3282], ["Sm", "1b", 0.902, 0.5, 0.4956], ["Ti", "2c", 0.004, 0.265, 0.3826], ["Ti", "2c", 0.0379, 0.252, 0.7091], ["Ti", "2c", 0.088, 0.263, 0.1119], ["Ti", "2c", 0.103, 0.259, 0.5574], ["Ti", "2c", 0.203, 0.25, 0.9483], ["Ti", "2c", 0.303, 0.241, 0.3392], ["Ti", "2c", 0.318, 0.237, 0.7847], ["Ti", "2c", 0.3681, 0.248, 0.1875], ["Ti", "2c", 0.402, 0.235, 0.514], ["Ti", "2c", 0.504, 0.235, 0.014], ["Ti", "2c", 0.5379, 0.248, 0.6875], ["Ti", "2c", 0.588, 0.237, 0.2847], ["Ti", "2c", 0.603, 0.241, 0.8392], ["Ti", "2c", 0.703, 0.25, 0.4483], ["Ti", "2c", 0.803, 0.259, 0.0574], ["Ti", "2c", 0.818, 0.263, 0.6119], ["Ti", "2c", 0.8681, 0.252, 0.2091], ["Ti", "2c", 0.902, 0.265, 0.8826], ["O", "1a", 0.03, 0, 0.3713], ["O", "1a", 0.047, 0, 0.7303], ["O", "1a", 0.079, 0, 0.1013], ["O", "1a", 0.104, 0, 0.5483], ["O", "1a", 0.225, 0, 0.9703], ["O", "1a", 0.272, 0, 0.3413], ["O", "1a", 0.287, 0, 0.7773], ["O", "1a", 0.402, 0, 0.1603], ["O", "1a", 0.421, 0, 0.4913], ["O", "1a", 0.485, 0, 0.9913], ["O", "1a", 0.504, 0, 0.6603], ["O", "1a", 0.619, 0, 0.2773], ["O", "1a", 0.634, 0, 0.8413], ["O", "1a", 0.681, 0, 0.4703], ["O", "1a", 0.802, 0, 0.0483], ["O", "1a", 0.827, 0, 0.6013], ["O", "1a", 0.859, 0, 0.2303], ["O", "1a", 0.876, 0, 0.8713], ["O", "1b", 0.004, 0.5, 0.7363], ["O", "1b", 0.119, 0.5, 0.1193], ["O", "1b", 0.134, 0.5, 0.5553], ["O", "1b", 0.181, 0.5, 0.9263], ["O", "1b", 0.302, 0.5, 0.3483], ["O", "1b", 0.327, 0.5, 0.7953], ["O", "1b", 0.359, 0.5, 0.1663], ["O", "1b", 0.376, 0.5, 0.5253], ["O", "1b", 0.53, 0.5, 0.0253], ["O", "1b", 0.547, 0.5, 0.6663], ["O", "1b", 0.579, 0.5, 0.2953], ["O", "1b", 0.604, 0.5, 0.8483], ["O", "1b", 0.725, 0.5, 0.4263], ["O", "1b", 0.772, 0.5, 0.0553], ["O", "1b", 0.787, 0.5, 0.6193], ["O", "1b", 0.902, 0.5, 0.2363], ["O", "1b", 0.921, 0.5, 0.9053], ["O", "1b", 0.985, 0.5, 0.4053], ["O", "2c", 0.032, 0.237, 0.1903], ["O", "2c", 0.055, 0.214, 0.9223], ["O", "2c", 0.072, 0.252, 0.4703], ["O", "2c", 0.119, 0.214, 0.6493], ["O", "2c", 0.145, 0.28, 0.3553], ["O", "2c", 0.146, 0.32, 0.0213], ["O", "2c", 0.163, 0.287, 0.7653], ["O", "2c", 0.243, 0.213, 0.1313], ["O", "2c", 0.26, 0.18, 0.8753], ["O", "2c", 0.261, 0.22, 0.5413], ["O", "2c", 0.287, 0.286, 0.2473], ["O", "2c", 0.334, 0.248, 0.4263], ["O", "2c", 0.351, 0.286, 0.9743], ["O", "2c", 0.374, 0.263, 0.7063], ["O", "2c", 0.439, 0.249, 0.0873], ["O", "2c", 0.452, 0.244, 0.8263], ["O", "2c", 0.454, 0.244, 0.3263], ["O", "2c", 0.467, 0.249, 0.5873], ["O", "2c", 0.532, 0.263, 0.2063], ["O", "2c", 0.555, 0.286, 0.4743], ["O", "2c", 0.572, 0.248, 0.9263], ["O", "2c", 0.619, 0.286, 0.7473], ["O", "2c", 0.645, 0.22, 0.0413], ["O", "2c", 0.646, 0.18, 0.3753], ["O", "2c", 0.663, 0.213, 0.6313], ["O", "2c", 0.743, 0.287, 0.2653], ["O", "2c", 0.76, 0.32, 0.5213], ["O", "2c", 0.761, 0.28, 0.8553], ["O", "2c", 0.787, 0.214, 0.1493], ["O", "2c", 0.834, 0.252, 0.9703], ["O", "2c", 0.851, 0.214, 0.4223], ["O", "2c", 0.874, 0.237, 0.6903], ["O", "2c", 0.939, 0.251, 0.3093], ["O", "2c", 0.952, 0.256, 0.5703], ["O", "2c", 0.954, 0.256, 0.0703], ["O", "2c", 0.967, 0.251, 0.8093]]}}, "values": {"volume_Å3_per_atom": 13.08, "density_g_per_cm3": 5.49, "formation_energy_eV_per_atom": -3.022, "band_gap_eV": 2.36, "least_direct_gap_eV": 2.36, "magnetic_order_without_4f_moments": "none"}, "notes_on_the_results": {"notes": ["Relaxed BaSm₂Ti₄O₁₂: space group Pm, 171 atoms in the primitive cell, 13.08 Å³ per atom, 5.49 g/cm³", "Neighbours: Ba1 has 10 O at 2.59 to 3.06 Å [2 more O at 3.28 Å]. Ba2 and Ba7 have 11 O at 2.71 to 3.29 Å. Ba3 has 10 O at 2.74 to 3.37 Å [2 more O at 3.62 to 3.64 Å]. Ba4 has 12 O at 2.82 to 3.44 Å [2 more O at 3.67 Å]. Ba5, Ba6 and Ba8 have 11 O at 2.75 to 3.43 Å [more O from 3.55 Å]. Ba9 has 11 O (10 at 2.79 to 3.08 and 1 at 3.45 Å) [1 more O at 3.65 Å]. Sm1 and Sm11 have 9 O at 2.29 to 3.06 Å [2 more O at 3.42 to 3.47 Å]. Sm2 and Sm4 have 10 O at 2.37 to 3.14 Å [2 more O at 3.33 to 3.42 Å]. Sm3 has 9 O (7 at 2.39 to 2.58 and 2 at 2.91 Å) [1 more O at 3.51 Å]. Sm5 and Sm15 have 8 O at 2.36 to 2.56 Å [more O from 3.06 Å]. Sm6 and Sm17 have 10 O at 2.41 to 3.01 Å [2 more O at 3.46 to 3.53 Å]. Sm7 and Sm10 have 9 O at 2.37 to 2.95 Å [more O from 3.45 Å]. Sm8 has 8 O at 2.38 to 2.51 Å. Sm9 and Sm16 have 8 O at 2.30 to 2.88 Å [more O from 2.98 Å]. Sm12 and Sm13 have 9 O (8 at 2.32 to 2.67 and 1 at 3.02 to 3.22 Å) [more O from 3.33 Å]. Sm14 has 10 O (8 at 2.39 to 2.64 and 2 at 3.01 to 3.09 Å) [2 more O at 3.47 Å]. Sm18 has 10 O at 2.43 to 2.75 Å [2 more O at 3.33 to 3.35 Å]. Ti1, Ti4 to Ti6 and Ti13 to Ti15 have 6 O at 1.83 to 2.22 Å [TiO₆ octahedron, uneven bonds, angles 80 to 101°]. Ti2, Ti8, Ti11 and Ti17 have 5 O at 1.77 to 2.08 Å [TiO₅ square pyramid; more O from 2.78 Å]. Ti3, Ti7 and Ti18 have 6 O (5 at 1.80 to 2.05 and 1 at 2.53 to 2.65 Å). Ti9 and Ti16 have 6 O at 1.83 to 2.31 Å [TiO₆ octahedron, uneven bonds, angles 75 to 104°]. Ti10 and Ti12 have 6 O (5 at 1.80 to 2.06 and 1 at 2.36 to 2.40 Å) [TiO₆ octahedron, uneven bonds, angles 75 to 102°]. O1 and O5 have 2 Ti at 2.00 to 2.03 Å (145 to 148° apart), 2 Sm at 2.47 to 2.72 Å and 1 Ba at 3.06 to 3.26 Å. O2, O8, O12, O25, O26, O28 and O32 to O34 have 2 Ti at 1.95 to 2.03 Å (138 to 159° apart), 1 Sm at 2.29 to 2.55 Å and 1 Ba at 2.82 to 3.11 Å. O3, O6, O11, O38 and O71 have 2 Ti at 1.91 to 2.11 Å (140 to 153° apart), 1 Sm at 2.39 to 2.60 Å and 1 Ba at 2.59 to 2.75 Å. O4, O10, O16, O24, O31, O35, O36, O43, O44, O49, O52, O61, O62 and O67 have 2 Ti at 1.89 to 2.13 Å and 2 Sm at 2.30 to 2.58 Å. O7, O13 and O20 have 2 Ti at 1.94 to 1.97 Å (157 to 161° apart), 2 Sm (1 at 2.42 to 2.48 and 1 at 2.85 to 3.14 Å) and 1 Ba at 3.30 to 3.37 Å. O9 has 2 Ti at 2.01 Å (166° apart) and 3 Sm (1 at 2.46, 1 at 2.82 and 1 at 3.01 Å). O14 and O22 have 2 Ti at 1.98 to 2.07 Å (146 to 148° apart) and 3 Sm (2 at 2.49 to 2.69 and 1 at 2.88 to 3.09 Å). O15 has 2 Ti at 1.94 Å (166° apart), 2 Ba at 2.81 and 3.21 Å and 1 Sm at 2.83 Å. O17, O59 and O64 have 2 Ti at 1.89 to 2.07 Å (154 to 165° apart), 1 Sm at 2.42 to 2.70 Å and 2 Ba at 2.96 to 3.38 Å. O18 has 2 Ti at 1.95 Å (171° apart), 2 Ba at 2.94 and 3.01 Å and 1 Sm at 3.06 Å. O19 and O21 have 2 Ti at 1.90 to 1.96 Å (155 to 158° apart), 1 Sm at 2.70 to 3.02 Å and 1 Ba at 2.71 to 2.87 Å. O23 and O30 have 2 Ti at 1.95 to 1.96 Å (158 to 176° apart), 1 Sm at 2.39 to 2.44 Å and 1 Ba at 3.16 to 3.45 Å. O27 has 2 Ti at 1.92 Å (170° apart), 1 Ba at 2.95 Å and 3 Sm (1 at 3.01, 1 at 3.22 and 1 at 3.29 Å). O29, O53 and O56 have 2 Ti at 1.83 to 2.01 Å (145 to 156° apart) and 1 Sm at 2.44 to 2.55 Å. O37, O40, O47, O50, O58 and O65 have 2 Ti (1 at 1.77 to 1.81 and 1 at 2.07 to 2.12 Å) (128 to 140° apart) and 2 Ba at 2.78 to 3.16 Å. O39 and O63 have 2 Ti (1 at 1.94 to 1.95 and 1 at 2.20 to 2.31 Å) and 3 Sm (1 at 2.36 to 2.42 and 2 at 2.71 to 2.90 Å). O41 and O46 have 2 Ti (1 at 1.86 to 1.87 and 1 at 2.22 to 2.25 Å) (152 to 156° apart), 1 Sm at 2.58 to 2.67 Å and 2 Ba at 2.76 to 3.10 Å. O42 and O45 have 2 Ti (1 at 1.92 to 1.94 and 1 at 2.53 to 2.65 Å) and 3 Sm (2 at 2.32 to 2.49 and 1 at 2.87 to 2.91 Å). O48 and O70 have 2 Ti (1 at 1.85 to 1.92 and 1 at 2.13 to 2.17 Å) and 2 Sm at 2.37 to 2.59 Å. O51 has 1 Ti at 1.80 Å, 2 Sm at 2.45 and 2.65 Å and 2 Ba at 3.33 and 3.44 Å. O54 has 1 Ti at 1.86 Å, 2 Sm at 2.56 and 2.67 Å and 2 Ba at 2.90 and 3.24 Å. O55 and O68 have 2 Ti at 1.85 to 2.04 Å (127° apart) and 2 Ba at 2.75 to 2.82 Å. O57 has 2 Ti at 1.95 and 2.40 Å and 3 Sm (1 at 2.41, 1 at 2.61 and 1 at 2.64 Å). O60 has 2 Ti at 1.94 and 2.36 Å and 3 Sm (1 at 2.39, 1 at 2.46 and 1 at 2.93 Å). O66 has 2 Ti at 1.90 and 2.56 Å, 2 Sm at 2.40 and 2.49 Å and 1 Ba at 2.89 Å. O69 has 1 Ti at 1.83 Å, 2 Sm at 2.43 and 2.80 Å and 2 Ba at 2.91 and 3.43 Å. O72 has 1 Ti at 1.80 Å, 2 Sm at 2.48 and 2.81 Å and 2 Ba at 3.06 and 3.26 Å. The shortest Sm–Ti distance is 3.14 Å, Ba–Ti 3.38 Å, Ti–Ti 3.48 Å, Sm–Sm 3.64 Å, Ba–Ba 3.86 Å and Ba–Sm 3.88 Å.", "This relaxation began from a learned potential's guess, far from the starting structure, from which the calculation couldn't be completed.", "Formation energy: −3.022 eV per atom, from bcc Ba (space group Im-3m), rhombohedral Sm (space group R-3m), hcp Ti (space group P6_3/mmc) and O₂ molecules.", "Magnetism: no moments survive from a start with parallel spins. Sm's 4f moment is left out, since its 4f electrons are held in the core.", "Band gap (RPBE): 2.36 eV, direct, at Γ. The valence bands are as high at the zone-boundary point k = (0, 0, 0.5), to within 0.01 eV. Here k is in the reciprocal axes of the conventional cell."]}, "run_times": {"this_calculation": ["The learned potential PET-OMat, first guess at the structure, which DFT may not use (171 atoms): 76 s on 4 vCPUs (AMD EPYC).", "Our DFT code, RPBE single point, 3 runs (171 atoms): from 7.8 min (6 k-points, spin-polarised) to 21 min (24 k-points) on 16 vCPUs, summing to 42 min.", "Our DFT code, RPBE relaxation (171 atoms, 6 k-points, 33 steps): 1.8 h on 16 vCPUs (Intel Xeon).", "Our DFT code, RPBE relaxation, unfinished (171 atoms, 8 k-points, spin-polarised): 5.0 h on 16 vCPUs (Intel Xeon).", "Our DFT code, RPBE single point with band energies, 2 runs (171 atoms, 6 k-points): 19 min (bands at 10 k-points) and 54 min (bands at 42 k-points) on 16 vCPUs (Intel Xeon).", "Together these used 139 vCPU-hours."]}}